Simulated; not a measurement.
{"formula": "CsCaInO3", "space_group": "Cmcm", "property": "electric field gradients and quadrupole couplings", "method": {"name": "r²SCAN", "program": "dft", "known_error": "In our tests on 74 crystals, 83 quadrupole couplings of various elements lay typically 10% from the measured ones, and within 25% four times in five, though small ones can be far off."}, "notes": ["The gradients are for atoms at rest. Vzz is the tensor's principal value of largest size. A coupling is the size of eQVzz/h, for the isotope's tabulated quadrupole moment Q (Stone, IAEA, INDC(NDS)-0833, 2021). A site's number counts its element's sites in the structure's order.", "Spin–orbit coupling is left out, which can move the gradients at and beside In. In our tests it moved some heavy elements' by next to nothing, and Bi's in Bi₂Se₃ by over half.", "The remaining notes are on the crystal's structure and ground state.", "The gap in r²SCAN is typically 20 to 30% too narrow, by our tests."], "caution": "Some of these results are doubtful; see the notes after them.", "values": {"sites": {"Cs": {"Vzz_1e21_V_per_m2": 19.1, "asymmetry": 0.02, "isotope": "133Cs", "quadrupole_coupling_size_MHz": 1.59, "highest_NQR_line_MHz": 0.34}, "Ca": {"Vzz_1e21_V_per_m2": -0.61, "asymmetry": 0.86, "isotope": "43Ca", "quadrupole_coupling_size_MHz": 0.603, "highest_NQR_line_MHz": 0.119}, "In": {"Vzz_1e21_V_per_m2": -4.85, "asymmetry": 0.6, "Vzz_axis": "along b (towards a neighbouring O)", "isotope": "115In", "quadrupole_coupling_size_MHz": 90.5, "highest_NQR_line_MHz": 14.6}, "O1": {"Vzz_1e21_V_per_m2": 7.29, "asymmetry": 0.02, "isotope": "17O", "quadrupole_coupling_size_MHz": 4.51, "highest_NQR_line_MHz": 1.35}, "O2": {"Vzz_1e21_V_per_m2": -3.82, "asymmetry": 0.88, "isotope": "17O", "quadrupole_coupling_size_MHz": 2.37, "highest_NQR_line_MHz": 0.638}}}, "structure": {"cell": {"a": 6.051, "b": 11.569, "c": 6.027}, "sites": [["Cs", "4c", 0, 0.2468, 0.25], ["Ca", "4c", 0, 0.9266, 0.25], ["In", "4c", 0, 0.5606, 0.25], ["O", "4c", 0, 0.737, 0.25], ["O", "8e", 0.2635, 0, 0]], "relaxed_in": "r²SCAN", "starting_structure": "a calculated one from the Alexandria database"}, "ground_state": {"method": "r²SCAN", "program": "dft", "energy_above_hull_meV_per_atom": 2, "magnetic_order": "none"}, "notes_on_the_results": {"notes": ["By Löwdin's projections, In's p orbital along the axis of Vzz holds 0.43 electrons, and the two across it 0.41 each on average. These counts move charge from anions to cations, so they compare only between sites with like neighbours, and to about 0.03 electron. In our tests an imbalance of under 0.2 electron followed the gradient poorly.", "Where the asymmetry is near 1, Vzz's sign and axis say little."]}, "run_times": {"this_property": ["r²SCAN single point with electric field gradients (12 atoms, 200 k-points): 20 s on 4 vCPUs (Intel Xeon).", "r²SCAN single point (12 atoms, 200 k-points): 25 s on 4 vCPUs (Intel Xeon).", "Together these used 3.0 vCPU-minutes."]}}